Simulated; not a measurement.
{"material": "amorphous W₆₈Y₂₀Al₁₂", "nominal_atomic_percent": {"Al": 12.0, "W": 68.0, "Y": 20.0}, "how_its_cells_were_made": "The learned potential PET-MAD-S 1.6 cooled 6 melts of about 100 atoms (starting temperature 3000 to 3600 K) at 33 to 39 K/ps, with its pressure corrected to DFT's, to 45% of their starting temperature, and then to 300 K in a few ps. VASP, in r²SCAN at one k-point, without spin, then relaxed each glass's atoms and volume at 0 K. So fast a quench leaves more disorder than a real glass has, and the composition may really crystallise or unmix.", "caution": "Some of these results are doubtful; see the notes after them.", "cell": "Number 3 of 6. One cell's values scatter about the glass's.", "atoms_in_the_cell": {"Al": 12, "W": 68, "Y": 20}, "structure": {"method": "A learned potential's quench, relaxed in r²SCAN by VASP.", "cubic_cell_side_angstrom": 12.441, "positions_angstrom": {"Al": [[12.37, 3.72, 9.65], [1.06, 12.2, 6.99], [8.56, 1.48, 11.72], [9.59, 7.38, 9.32], [12.11, 8.11, 1.74], [11.13, 1.42, 8.79], [9.69, 5.16, 11.71], [8.33, 6.98, 6.65], [1.68, 6.05, 8.89], [8.94, 10.54, 0.23], [6.8, 10.4, 7.67], [10.2, 4.04, 4.47]], "W": [[8.07, 5.98, 1.13], [6.13, 4.49, 2.46], [5.26, 6.3, 4.53], [4.78, 3.07, 8.08], [9.54, 0.5, 1.53], [3.83, 6.51, 2.05], [2.56, 3.54, 9.25], [9.8, 7.91, 12.16], [4.88, 1.99, 3.12], [11.9, 11.36, 8.97], [1.15, 1.21, 9.53], [8.78, 3.13, 1.82], [12.19, 0.37, 1.9], [0.61, 9.81, 11.28], [2.94, 5.82, 11.6], [10.2, 1.39, 3.93], [3.19, 1.16, 7.5], [5.53, 3.71, 5.25], [6.64, 7.68, 8.64], [9.11, 8.21, 2.17], [7.67, 8.43, 4.39], [4.72, 10.37, 9.36], [4.03, 0.97, 0.28], [7.4, 0.32, 3.19], [7.01, 10.28, 2.34], [5.73, 0.33, 8.19], [7.52, 6.56, 10.87], [7.18, 2.36, 7.38], [2.57, 8.31, 10.1], [6.32, 7.45, 2.42], [9.77, 2.25, 6.5], [1.53, 5.77, 1.37], [2.24, 8.14, 0.34], [3.05, 12.29, 4.25], [4.54, 3.51, 10.96], [10.49, 9.78, 10.39], [3.34, 4.38, 3.53], [5.52, 0.93, 5.54], [4.77, 11.77, 2.21], [5.99, 5.57, 7.03], [6.63, 1.85, 1.17], [11.44, 10.52, 0.76], [8.27, 4.42, 6.29], [6.67, 4.65, 9.32], [2.34, 1.28, 2.27], [3.67, 0.87, 10.12], [1.19, 12.33, 11.83], [8.19, 0.13, 5.94], [4.06, 3.75, 1.12], [4.7, 9.16, 1.03], [3.04, 2.24, 5.11], [7.86, 9.39, 10.14], [6.42, 1.91, 10.24], [3.37, 10.68, 11.75], [0.37, 0.59, 4.44], [10.96, 12.23, 11.4], [5.43, 6.11, 12.42], [3.91, 7.98, 7.93], [4.35, 5.84, 9.36], [8.12, 5.6, 3.78], [7.2, 3.9, 12.02], [7.72, 2.67, 4.37], [7.21, 8.54, 0.15], [2.13, 10.99, 9.23], [10.89, 12.34, 6.43], [5.89, 8.36, 6.25], [6.54, 10.81, 4.96], [5.03, 8.32, 10.95]], "Y": [[3.72, 10.67, 6.61], [11.16, 2.6, 12.37], [6.3, 11.62, 11.79], [12.33, 6.58, 11.14], [1.54, 6.94, 4.1], [8.69, 12.35, 9.06], [9.29, 3.57, 9.34], [1.82, 10.58, 1.99], [4.24, 9.16, 3.92], [0.37, 10.14, 5.02], [3.0, 5.12, 6.44], [0.42, 2.75, 6.73], [10.59, 7.17, 4.66], [0.48, 3.42, 3.36], [11.26, 5.55, 7.35], [1.66, 2.96, 12.18], [9.52, 9.64, 7.1], [0.3, 8.61, 8.1], [9.88, 10.78, 3.69], [10.94, 5.46, 1.89]]}}, "density": {"method": "The volume that VASP's r²SCAN gave after the learned potential's quench.", "known_error": "Against 31 measured amorphous metals it was 3% high on average, and its root-mean-square error in a change was 9%.", "g_per_cm3": 12.6}, "resistivity": {"method": "Calculated by the Kubo–Greenwood formula, in r²SCAN without spin, by our plane-wave PAW DFT code, at 500 eV on a shifted 3×3×3 mesh. The formula's delta function is broadened to a half-width of 0.1 eV at 1/e of its height. The conductivity is averaged over the axes. The structure is VASP's relaxed one, with no thermal motion, so the temperature enters only by the Fermi function. Spin–orbit coupling, localisation beyond the cell, and a real sample's impurities, voids and surfaces are left out.", "known_error": "It narrowly missed our bar on 93 measured amorphous metals with under 40% of Mn, Fe and Co. It was about 10% low on average, and the root-mean-square error of the logarithm was 26% (32% among films), against 53% for one constant. By a split made afterwards, the 71 that are based on transition metals give 21% against 28%, with 83% of clearly different pairs in the right order, where our bar is 85%. All ten that measure over 300 µΩ cm came out at 0.4 to 0.7 of that. Only one of the 93 held nitrogen, and none was a boride or phosphide of an early transition metal.", "at_300_k_microohm_cm": 181.0, "at_other_broadenings_microohm_cm": {"0.05 eV": 183.0, "0.2 eV": 178.0, "0.4 eV": 170.0}, "notes_on_the_results": {"cautions": ["Among the checked alloys that were calculated at 100 to 200 µΩ cm, one constant did as well as this method (22%), so a small difference from another such alloy may not be real."]}}, "density_of_states": {"method": "Our sums over the same levels, in r²SCAN without spin, by our plane-wave PAW DFT code, each broadened by exp(−x²/s²) with s = 0.15 eV, and counting both spins.", "known_error": "It wasn't checked against measurements. A measured Sommerfeld coefficient is larger than the bare one, by the electrons' coupling to vibrations and spins.", "at_the_fermi_level_per_ev_and_atom": 0.71}, "notes_on_the_results": {"caution": ["Some or all of this alloy's cells have partly unmixed, into domains about as wide as a cell. So the values can depend on the cell's size, and needn't be a uniform glass's."]}, "run_times": ["r²SCAN ground state and Kubo–Greenwood sums in our DFT code (100 atoms): 356 s on 16 vCPUs (AMD EPYC)."]}